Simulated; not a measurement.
{"formula": "Cu2In2TeS3", "space_group": "C2", "property": "point defect", "of": {"defect": "Mg on In's site"}, "method": {"name": "r²SCAN supercell at one k-point, searched from several starting structures in PBEsol, corrected for its size, and set against HSE06's band edges", "program": "VASP 6.6.1, with our DFT code for the band edges and the permittivity, and pydefect 0.10.1 for the correction", "known_error": "Twenty-four acceptors' levels were 0.26 eV from measured ones on average, and mostly too deep; formation energies were 0.5 eV off for Schottky and Frenkel pairs, nearly all in halides, and a like calculation of neutral oxygen vacancies was 0.8 eV off."}, "notes": ["Only the nearest neighbours are listed, so longer bonds may be left out.", "The remaining notes are on the crystal's structure and ground state.", "r²SCAN puts Cu's and Ag's filled d levels too high, so such a compound's gap is typically 0.6 to 1.1 eV too narrow, and can close."], "caution": "Some of these results are doubtful; see the notes after them.", "structure": {"cell": {"a": 12.778, "b": 5.715, "c": 5.678, "beta": 116.22}, "sites": [["Cu", "4c", 0.1382, 0, 0.415], ["In", "4c", 0.1297, 0.4597, 0.8648], ["Te", "2a", 0, 0.7695, 0], ["S", "2b", 0, 0.1974, 0.5], ["S", "4c", 0.2498, 0.7282, 0.7255]], "relaxed_in": "r²SCAN", "starting_structure": "a calculated one from the Open Quantum Materials Database"}, "values": {"host_band_gap_eV": 1.04, "stable_charges": [0, -1], "transition_levels": [{"charges": "0/-1", "above_valence_band_eV": 0.04, "below_conduction_band_eV": 1.0, "kind": "shallow acceptor"}], "formation_energy_with_fermi_level_at_valence_band_top_eV": {"0": 0.98, "-1": 1.02}, "formation_energy_with_fermi_level_in_mid_gap_eV": 0.5, "growth_for_these_energies": {"favours_the_defect": "most", "chemical_potentials_from_elements_at_0_K_eV": {"Mg": -2.62, "In": -1.1}, "in_equilibrium_with": ["the phases into which the crystal would decompose, in its place", "solid CuInS₂ from the Materials Project", "solid CuInTe₂ from the Materials Project", "solid CuTe from our own calculations", "solid MgS from the Materials Project"]}}, "ground_state": {"method": "r²SCAN", "program": "our DFT code", "energy_above_hull_meV_per_atom": 29, "magnetic_order": "none"}, "notes_on_the_results": {"notes": ["Charges from +1 to −1 were calculated, in a supercell of 48 atoms whose images lie 10.7 Å apart. There, at one mean-value k-point, away from Γ, VASP relaxed seven defect structures with PBEsol, and then, with r²SCAN, the best at each charge that the defect held. A relaxation stops, often at its first step in the second functional, once it is predicted to gain under 4 meV more in the first or 8 meV in the second, and that gain is counted. One that runs out of steps may have up to 50 meV left. The size correction (after Kumagai and Oba) uses a static permittivity of 11.4 to 12.5 by axis, from our DFT code's perturbation theory with r²SCAN. That functional gives this crystal a direct gap of only 0.34 eV, so the permittivity is a rough one, from a coarse k-mesh that avoids the points of high symmetry.", "Aligned by the mean electrostatic potential, HSE06's valence-band top lies 0.59 eV below r²SCAN's, and its conduction-band bottom 0.11 eV above r²SCAN's, whose gap is 0.35 eV with the supercell's settings. These values leave out spin–orbit coupling, which narrows the ground state's gap by 0.02 eV. Unless it is said below, a deep level stays put while those edges move, so its depth changes by that edge's shift.", "The level (0/−1) is shallow: no deeper state of its hole was found by a search that began in PBEsol, and a hydrogen-like model with a calculated band mass of 0.48 free-electron masses binds it by roughly 0.045 eV.", "At a charge of −1, it has 3 S at 2.42 to 2.45 Å and 1 Te at 2.75 Å, where In had 3 S at 2.50 to 2.53 Å and 1 Te at 2.76 Å.", "These energies put the crystal 29 meV per atom above its competing phases of other formulas, which is within the functional's error, so it is taken as level with them, which narrows the chemical potentials' range or fixes them.", "With the Fermi level less than 0.02 eV below the conduction-band bottom its energy is below zero, so it would form until it had pushed the Fermi level back."]}, "run_times": {"this_property": ["Our DFT code, r²SCAN single point (8 atoms, 48 k-points): 7 s on 4 vCPUs (Intel Xeon 6975P-C).", "Our DFT code, HSE06 single point (8 atoms, 75 k-points): 71 s on 16 vCPUs (AMD EPYC).", "Our DFT code, r²SCAN single point with band energies (8 atoms, 5×5×5 k-mesh, bands at 4 k-points): 12 s on 4 vCPUs (AMD EPYC).", "Our DFT code, r²SCAN DFPT permittivity and Born charges with their ground state (8 atoms, 48 k-points): 5.6 min on 4 vCPUs (Intel Xeon 6975P-C).", "Our DFT code, r²SCAN DFPT Γ-point phonons with their ground state (8 atoms, 48 k-points): 58 min on 4 vCPUs (Intel Xeon 6975P-C).", "pydefect, finite-size charge corrections, 6 runs: 2 to 3 s each on 4 vCPUs (Intel Xeon), summing to 13 s.", "Its runs, timed or not, include those on the perfect crystal, and any on an element, but not those behind its hull of competing phases."]}}